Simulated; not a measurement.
{"defect": "interstitial B", "stack": "orthorhombic Hf₀.₅Zr₀.₅O₂ between TiN(111) electrodes with 5.6 more O per nm²", "series": ["Interstitial B, in a stack of orthorhombic Hf₀.₅Zr₀.₅O₂ between TiN(111) electrodes with 5.6 more O per nm², by its depth", "Interstitials at interface 1, in a stack of orthorhombic Hf₀.₅Zr₀.₅O₂ between TiN(111) electrodes with 5.6 more O per nm², by the element", "Interstitial B at the interface, for orthorhombic Hf₀.₅Zr₀.₅O₂ between electrodes, by the electrode"], "model": "The clean cell has 374 atoms and an area of 160 Å², with sides of 15.2 and 10.5 Å. It repeats the electrode and the oxide with no vacuum, so it's a shorted capacitor with two interfaces, whose outer planes of metal are 18.1 Å apart. The electrode is 7 atomic planes of rock-salt TiN(111), ending in Ti. It's strained by +1.6% and +1.3% in the plane, to fit the oxide, which has r²SCAN's lattice. The oxide has 9 O atoms beyond its formula for each interface. Its interior is polarised across the layers, from interface 2 towards interface 1, and its planes of Hf and Zr alternate. From interface 1 to 2, its planes of 12 cations have 20, 24, 25, 24, 24, 24 and 21 O atoms before, between and after them. The oxide's first layer at interface 1 is polarised the other way, which makes a head-to-head wall about 5 Å in, with an extra O atom. The learned potential PET-MAD annealed its faces from 2200 K, with springs that kept the electrode whole and the layers from mixing. r²SCAN took the lowest of 3 such stacks, tried 14 local disturbances on it (none of the last round lowered it by over 0.06 eV), and relaxed its atoms and period. It is one model, and a real interface has many structures. The Zr atoms at the head-to-head wall can trap electrons, which then count in the charge state of a defect beside them.", "method": "Plane-wave PAW DFT, with waves that fade out about a cutoff of 510 eV and end at 561, a shifted 2×2×1 k-mesh and 0.2 eV of Gaussian smearing, extrapolated to none. The meta-GGA r²SCAN relaxed all the atoms. The screened hybrid HSE06, the meta-GGA LAK and the GGA PBEsol are single points on its structures. Each functional's last run had a search for lower electronic states, and a free spin unless a note says otherwise. A hybrid gives the oxide the widest gap of these, and is the least suited to the metal. The learned potential PET-MAD tried it in 14 voids of this region, and relaxed 26 more starts around the best. r²SCAN relaxed 4 of the resulting forms. Before r²SCAN's lowest form was chosen, another learned potential relaxed 64 distortions of the best so far, and r²SCAN relaxed 1 of the new forms that it gave. The lattice is the clean stack's. Every formation energy includes r²SCAN's step to a 4×4×1 mesh, which is −0.01 eV. The oxide's band edges are its bulk's in the same functional, lined up by the potential at its inner atoms. The cell is neutral, so any charge on the defect comes from the electrodes, whose Fermi level sets it. Every value is for this cell's 6.3 × 10¹³ defects per cm², with no correction to a lone defect. Inside the oxide that density favours smaller charges, lowers a positive defect's levels and raises a negative one's. No value has vibrations or temperature.", "known_errors": "Against 10 measured barriers for electrons, in stacks with stoichiometric interfaces, HSE06 was 1.34 eV off on average (42% of their size), mostly too low. That failed our check, as it did no better between like cases than predicting no change. Against 8 measured barriers for electrons, in stacks with oxidised interfaces, HSE06 was 0.80 eV off on average (25% of their size), mostly too low. That failed our check, as it did no better between like cases than predicting no change. A defect's shift of the barrier had the measured sign in 9 of 9 cases in HSE06, as a median over sites, though 7 of those medians were under 0.1 eV. No formation energy or size of a shift was checked. Where this model's barriers differ from a real gate's, a defect inside the oxide can take another charge there, and its energy differs by about its charge times that. In r²SCAN, doubling the cell's area (at one k-point) lowered the formation energies of charged defects inside the oxide by 0.07 to 0.21 eV in HfO₂ (four cases, averaging 3.5% of their mean size) and by 0.4 to 0.5 eV in SiO₂ (three, 23%). It moved two in amorphous Al₂O₃ by −0.1 and +0.7 eV, the second of which had rebuilt the small cell's glass, and two at an interface by up to 0.06 eV. A harder search, from other random starts, agreed within 0.02 eV in 22 of 23 sampled cases, and lowered one O vacancy in a glass by 1.4 eV (23%). Both used only PET-MAD. Further starts from another learned potential lowered 5 of 50 cases by over 0.1 eV, by a median of 0.4 eV (19%) and up to 4.8, and the method says whether this case had those. No search annealed, so a lower form can still be missed, above all in a glass.", "notes": ["The barrier's shift is this form's, and not the defect's in general. In r²SCAN another form is 0.05 eV higher, and at this cell's density shifts it by +0.03 eV instead of +0.13.", "In LAK, r²SCAN and PBEsol the oxide's inner atoms hold a little charge at the Fermi level, in the tails of the electrode's states or in states of their own.", "The clean oxide has filled states of its own in its gap, 1.1 eV under the Fermi level in r²SCAN.", "With a free spin HSE06 makes a false magnet of this electrode (0.19 μB on its average atom), so its values here have no spin."], "conventions": "A formation energy exchanges atoms with α-rhombohedral B. A solid element has its r²SCAN structure and no spin. Edges and peaks count from the Fermi level, and the near atoms' places from the defect, with z rising through the oxide from interface 1 to 2. The barrier runs from the Fermi level to the oxide's conduction edge. The bands' shift fades towards a far electrode because the two are shorted. The barrier's shift follows that of the bands back to the nearer interface, and a positive one raises the electrode's effective work function. A peak is one in the density of Kohn–Sham states on the oxide's atoms near the defect, between −5 and +2.8 eV, and isn't a charge transition level. An orbital of both spins that lay wholly on those atoms would count as two states.", "formation_energy_eV": {"HSE06": 0.83, "LAK": 1.27, "r²SCAN": 1.11, "PBEsol": 1.04}, "electron_barrier_of_the_clean_interface_eV": {"HSE06": 0.32, "LAK": 0.12, "r²SCAN": 0.15, "PBEsol": 0.09}, "shift_of_that_barrier_eV": {"HSE06": 0.15, "LAK": 0.13, "r²SCAN": 0.13, "PBEsol": 0.1}, "agreement_of_the_functionals": {"formation_energy": "the same sign in all, with a spread of 0.44 eV, or 41% of its mean size", "shift_of_the_barrier": "the same sign in all, with a spread of 0.05 eV, or 39% of its mean size"}, "relaxed_structure": {"r²SCAN": {"bonds_angstrom": {"B375": {"O148": 1.49, "Ti126": 2.18, "Ti130": 2.3, "Ti131": 2.31, "Hf160": 2.36}}, "new_bonds_between_host_atoms_angstrom": {"O148–Hf157": 2.17, "O148–Hf159": 2.27, "O148–Zr193": 2.65, "O174–Zr193": 2.39, "O175–Zr198": 2.17, "O176–Zr200": 2.6}, "broken_bonds_angstrom": {"Ti126–O148": 3.38, "Ti130–O148": 3.58, "Ti131–O148": 2.73, "O145–Hf157": 3.18, "O148–Hf160": 3.13, "Hf160–O183": 3.18, "Zr193–O220": 3.04}, "largest_move_of_a_host_atom_angstrom": {"within 5 Å": 1.8, "beyond": 0.39}, "near_atoms_angstrom": {"B375": [0.0, 0.0, 0.0], "O148": [-0.16, 1.04, 1.05], "Ti126": [-1.35, -0.84, -1.49], "Ti130": [1.58, -0.88, -1.42], "Ti131": [0.18, 1.68, -1.58], "Hf160": [0.03, -2.08, 1.1], "Hf161": [2.01, 0.75, 1.19], "O174": [1.01, -0.77, 2.45], "Hf157": [-2.32, 1.03, 1.23], "O360": [1.62, 2.54, -0.13], "O361": [-3.04, 0.12, -0.41], "O146": [-1.55, 2.69, -0.18], "N106": [-1.38, 0.87, -2.67], "N109": [0.15, -1.79, -2.64], "N110": [1.7, 0.84, -2.64], "O364": [1.56, -2.89, -0.11], "O147": [-1.45, -2.95, -0.1]}}}, "other_minima_without_the_electronic_search": {"r²SCAN": [{"eV_higher": 0.05, "bonded_to": "three Ti, two Hf and one O"}, {"eV_higher": 0.79, "bonded_to": "two Ti, one Hf and one O"}]}, "electrons": {"HSE06": {"oxide_edges_nearest_the_defect_in_the_clean_stack_eV": {"valence": -5.24, "conduction": 0.32}, "those_edges_as_the_layer_of_defects_shifts_them_eV": {"valence": -5.15, "conduction": 0.42}, "peaks_that_it_adds_in_that_gap": [{"eV": -2.68, "state": "filled", "states_on_the_near_atoms": 2.0, "mostly_on": ["B375", "O148"]}], "bader_electrons_gained_by_the_electrode": -0.2, "bader_charges": {"B375": -1.0, "O148": -1.53, "Ti126": 1.68, "Ti130": 1.65, "Ti131": 1.7, "Hf160": 2.41}, "their_changes_from_the_clean_stack": {"O148": -0.06, "Ti126": -0.07, "Ti130": -0.13, "Ti131": -0.08, "Hf160": -0.31}, "shift_of_the_oxide's_bands_eV_by_distance_from_that_interface": {"4 Å": 0.09, "7 Å": 0.11, "9 Å": 0.09, "12 Å": 0.05, "15 Å": 0.03}}, "LAK": {"oxide_edges_nearest_the_defect_in_the_clean_stack_eV": {"valence": -4.46, "conduction": 0.12}, "those_edges_as_the_layer_of_defects_shifts_them_eV": {"valence": -4.38, "conduction": 0.2}, "peaks_that_it_adds_in_that_gap": [{"eV": -2.34, "state": "filled", "states_on_the_near_atoms": 1.9, "mostly_on": ["B375", "O148", "Hf161"]}], "bader_electrons_gained_by_the_electrode": -0.28, "bader_charges": {"B375": -1.15, "O148": -1.53, "Ti126": 1.72, "Ti130": 1.69, "Ti131": 1.73, "Hf160": 2.44}, "their_changes_from_the_clean_stack": {"O148": -0.06, "Ti126": -0.04, "Ti130": -0.11, "Ti131": -0.06, "Hf160": -0.29}, "spin_on_the_near_atoms_muB": 0.0, "shift_of_the_oxide's_bands_eV_by_distance_from_that_interface": {"4 Å": 0.08, "7 Å": 0.09, "9 Å": 0.07, "12 Å": 0.04, "15 Å": 0.03}}, "r²SCAN": {"oxide_edges_nearest_the_defect_in_the_clean_stack_eV": {"valence": -4.3, "conduction": 0.15}, "those_edges_as_the_layer_of_defects_shifts_them_eV": {"valence": -4.23, "conduction": 0.22}, "peaks_that_it_adds_in_that_gap": [{"eV": -2.2, "state": "filled", "states_on_the_near_atoms": 2.0, "mostly_on": ["B375", "O148", "Hf161"]}], "bader_electrons_gained_by_the_electrode": -0.19, "bader_charges": {"B375": -0.98, "O148": -1.51, "Ti126": 1.65, "Ti130": 1.62, "Ti131": 1.66, "Hf160": 2.37}, "their_changes_from_the_clean_stack": {"O148": -0.06, "Ti126": -0.07, "Ti130": -0.12, "Ti131": -0.08, "Hf160": -0.31}, "spin_on_the_near_atoms_muB": 0.0, "shift_of_the_oxide's_bands_eV_by_distance_from_that_interface": {"4 Å": 0.08, "7 Å": 0.09, "9 Å": 0.07, "12 Å": 0.04, "15 Å": 0.03}}, "PBEsol": {"oxide_edges_nearest_the_defect_in_the_clean_stack_eV": {"valence": -3.78, "conduction": 0.09}, "those_edges_as_the_layer_of_defects_shifts_them_eV": {"valence": -3.72, "conduction": 0.15}, "peaks_that_it_adds_in_that_gap": [{"eV": -1.97, "state": "filled", "states_on_the_near_atoms": 1.7, "mostly_on": ["B375", "O148", "Hf161"]}], "bader_electrons_gained_by_the_electrode": -0.12, "bader_charges": {"B375": -0.83, "O148": -1.46, "Ti126": 1.55, "Ti130": 1.53, "Ti131": 1.57, "Hf160": 2.25}, "their_changes_from_the_clean_stack": {"O148": -0.08, "Ti126": -0.08, "Ti130": -0.13, "Ti131": -0.09, "Hf160": -0.31}, "spin_on_the_near_atoms_muB": 0.0, "shift_of_the_oxide's_bands_eV_by_distance_from_that_interface": {"4 Å": 0.06, "7 Å": 0.08, "9 Å": 0.06, "12 Å": 0.03, "15 Å": 0.02}}}, "run_times": ["survey of an interstitial's places with the learned potential PET-MAD (375 atoms): 464 s on 16 vCPUs (AMD EPYC).", "search of the defect's forms with the learned potential PET-MAD (375 atoms): 596 s on 16 vCPUs (Intel Xeon).", "relaxation with r²SCAN, 6 runs (374 to 375 atoms): 123 to 3,203 s each on 32 vCPUs (AMD EPYC, AMD EPYC 9755, Intel Xeon).", "single point with r²SCAN, 2 runs (374 atoms): 703 to 991 s each on 32 vCPUs (AMD EPYC).", "relaxations with a learned potential, and not DFT (375 atoms): 19 s on one shared H100.", "single point with r²SCAN, 2 runs (375 atoms): 33 to 63 s each on one H100.", "relaxation with r²SCAN (374 atoms): 31 s on one H100.", "single point with HSE06, 2 runs (374 atoms): 148 to 2,319 s each on one H200.", "single point with HSE06 (375 atoms): 153 s on one H100.", "single point with LAK (374 atoms): 1,137 s on 32 vCPUs (AMD EPYC).", "single point with LAK (375 atoms): 82 s on one H100.", "single point with PBEsol (374 atoms): 508 s on 32 vCPUs (AMD EPYC).", "single point with PBEsol (375 atoms): 51 s on one H100."]}